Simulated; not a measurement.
{"material": "amorphous Ca₀.₆Si₀.₄O₁.₄ on 4H-SiC", "family": "amorphous insulators on GaN and silicon carbide", "design": {"channel": "4H-SiC", "host": "Ca", "guest": "Si", "share": 0.4, "nitrogen": 0}, "what": "one periodic stack of amorphous Ca₀.₆Si₀.₄O₁.₄ and 4H-SiC(0001), with two interfaces", "formula": "Ca27C120H24O75Si138", "method": "Quenched from the melt with the learned potential PET-MAD, and partly relaxed in r²SCAN with the channel's inner planes held. The barriers use this stack's line-up, HSE06 edges for the channel, and dielectric-dependent PBE0 edges for the vibrating glass. The channel is two mirrored halves, whose backs are capped with hydrogen and face each other across a gap.", "check_against_measurements": {"summary": "Barriers for holes were compared with 18 photoemission values from three groups, mostly of simple oxides on GaN. A change of insulator within one group's values was 0.63 eV off, against 1.03 eV for predicting no change, but among the metal oxides alone it was hardly better than predicting no change. Barriers for electrons failed the same check (1.6 eV off, no better than no change), and oxynitrides, the interface's own dipole and the other properties are unchecked.", "properties": {"barrier for holes": {"bar": "missed, with an error in a change of 0.63 eV, where 0.5 was allowed and predicting no change gives 1.03", "least_change_taken_as_resolved": "0.65 eV"}}, "failed": {"barrier for electrons": "an error in a change of 1.63 eV, against a bar of 0.50 and 1.60 for predicting no change"}}, "known_limit": "Against 12 measured cases on GaN and SiC, ten of this method's conduction edges were within about 0.8 eV, as often high as low. MgO's was about 3 eV too low, and that of an oxide of Al and Ti 1.5 eV too high. So a change in the barrier for electrons between insulators was no better than predicting none.", "caveats": ["By our own rule, a cell is partly crystallised if its cations' strongest Bragg peak is over half a perfect crystal's. Glassy ones have 0.15 to 0.4 of it, and some lie between.", "The hybrid's gaps of these glasses can miss those of real films by about 2 eV either way. Silica's is 9.9 eV against a measured 8.9 (Afanas'ev and Stesmans, 2000), and MgO's barriers on GaN are 2.3 eV for holes and 0.1 for electrons, against a measured 1.2 and 2.8 (Supardan and colleagues, 2019)."], "quench_ps": 13.8, "partly_crystallised": false, "strongest_bragg_peak_of_the_cations": 0.166, "barriers_ev": {"electrons": 1.741, "holes": 1.897}, "r2scan_gap_at_one_k_point_ev": 2.583, "largest_force_left_ev_angstrom": 0.056, "structure_from_learned_potential": {"lattice_angstrom": [[9.228, 5.328, 0.0], [-9.228, 5.328, 0.0], [0.0, 0.0, 48.039]], "sites_fractional": [["Si", 0.9946, 0.499, 0.5703], ["Si", 0.1624, 0.8328, 0.572], ["Si", 0.9988, 0.0007, 0.5686], ["Si", 0.1613, 0.3325, 0.5731], ["Si", 0.3252, 0.6652, 0.5727], ["Si", 0.3349, 0.1692, 0.5706], ["Si", 0.4976, 0.5001, 0.5693], ["Si", 0.6679, 0.8344, 0.5703], ["Si", 0.4994, 0.0032, 0.5729], ["Si", 0.6677, 0.335, 0.569], ["Si", 0.8314, 0.6683, 0.567], ["Si", 0.8297, 0.1646, 0.5721], ["C", 0.1635, 0.6674, 0.5578], ["C", 0.3318, 0.0007, 0.5588], ["C", 0.1677, 0.1688, 0.5586], ["C", 0.3295, 0.5, 0.5589], ["C", 0.498, 0.8333, 0.5599], ["C", 0.4989, 0.3337, 0.5566], ["C", 0.6625, 0.6671, 0.5566], ["C", 0.8312, 0.0003, 0.5569], ["C", 0.6651, 0.1668, 0.5579], ["C", 0.8305, 0.501, 0.5562], ["C", 0.0001, 0.8346, 0.5561], ["C", 0.9971, 0.3317, 0.5581], ["Si", 0.1664, 0.6669, 0.5185], ["Si", 0.3331, 0.0001, 0.5187], ["Si", 0.1671, 0.1674, 0.5184], ["Si", 0.3319, 0.5001, 0.5187], ["Si", 0.4994, 0.8333, 0.519], ["Si", 0.4995, 0.3329, 0.5176], ["Si", 0.6655, 0.6669, 0.5174], ["Si", 0.8327, 0.0003, 0.5179], ["Si", 0.6664, 0.1664, 0.5184], ["Si", 0.833, 0.4998, 0.5173], ["Si", 0.0008, 0.8337, 0.5174], ["Si", 0.9996, 0.3328, 0.5187], ["C", 0.1667, 0.5, 0.5051], ["C", 0.3333, 0.8333, 0.5051], ["C", 0.1667, 1.0, 0.5051], ["C", 0.3333, 0.3333, 0.5051], ["C", 0.5, 0.6667, 0.5051], ["C", 0.5, 0.1667, 0.5051], ["C", 0.6667, 0.5, 0.5051], ["C", 0.8333, 0.8333, 0.5051], ["C", 0.6667, 1.0, 0.5051], ["C", 0.8333, 0.3333, 0.5051], ["C", 0.0, 0.6667, 0.5051], ["C", 0.0, 0.1667, 0.5051], ["Si", 0.1667, 0.5, 0.4656], ["Si", 0.3333, 0.8333, 0.4656], ["Si", 0.1667, 1.0, 0.4656], ["Si", 0.3333, 0.3333, 0.4656], ["Si", 0.5, 0.6667, 0.4656], ["Si", 0.5, 0.1667, 0.4656], ["Si", 0.6667, 0.5, 0.4656], ["Si", 0.8333, 0.8333, 0.4656], ["Si", 0.6667, 1.0, 0.4656], ["Si", 0.8333, 0.3333, 0.4656], ["Si", 0.0, 0.6667, 0.4656], ["Si", 0.0, 0.1667, 0.4656], ["C", 0.1667, 0.6667, 0.4525], ["C", 0.3333, 0.0, 0.4525], ["C", 0.1667, 0.1667, 0.4525], ["C", 0.3333, 0.5, 0.4525], ["C", 0.5, 0.8333, 0.4525], ["C", 0.5, 0.3333, 0.4525], ["C", 0.6667, 0.6667, 0.4525], ["C", 0.8333, 0.0, 0.4525], ["C", 0.6667, 0.1667, 0.4525], ["C", 0.8333, 0.5, 0.4525], ["C", 0.0, 0.8333, 0.4525], ["C", 0.0, 0.3333, 0.4525], ["Si", 0.1667, 0.6667, 0.4132], ["Si", 0.3333, 0.0, 0.4132], ["Si", 0.1667, 0.1667, 0.4132], ["Si", 0.3333, 0.5, 0.4132], ["Si", 0.5, 0.8333, 0.4132], ["Si", 0.5, 0.3333, 0.4132], ["Si", 0.6667, 0.6667, 0.4132], ["Si", 0.8333, 0.0, 0.4132], ["Si", 0.6667, 0.1667, 0.4132], ["Si", 0.8333, 0.5, 0.4132], ["Si", 0.0, 0.8333, 0.4132], ["Si", 0.0, 0.3333, 0.4132], ["C", 1.0, 0.5, 0.4002], ["C", 0.1667, 0.8333, 0.4002], ["C", 0.0, 0.0, 0.4002], ["C", 0.1667, 0.3333, 0.4002], ["C", 0.3333, 0.6667, 0.4002], ["C", 0.3333, 0.1667, 0.4002], ["C", 0.5, 0.5, 0.4002], ["C", 0.6667, 0.8333, 0.4002], ["C", 0.5, 1.0, 0.4002], ["C", 0.6667, 0.3333, 0.4002], ["C", 0.8333, 0.6667, 0.4002], ["C", 0.8333, 0.1667, 0.4002], ["Si", 1.0, 0.5, 0.3608], ["Si", 0.1667, 0.8333, 0.3608], ["Si", 0.0, 0.0, 0.3608], ["Si", 0.1667, 0.3333, 0.3608], ["Si", 0.3333, 0.6667, 0.3608], ["Si", 0.3333, 0.1667, 0.3608], ["Si", 0.5, 0.5, 0.3608], ["Si", 0.6667, 0.8333, 0.3608], ["Si", 0.5, 1.0, 0.3608], ["Si", 0.6667, 0.3333, 0.3608], ["Si", 0.8333, 0.6667, 0.3608], ["Si", 0.8333, 0.1667, 0.3608], ["C", 0.1667, 0.6667, 0.3477], ["C", 0.3333, 0.0, 0.3477], ["C", 0.1667, 0.1667, 0.3477], ["C", 0.3333, 0.5, 0.3477], ["C", 0.5, 0.8333, 0.3477], ["C", 0.5, 0.3333, 0.3477], ["C", 0.6667, 0.6667, 0.3477], ["C", 0.8333, 0.0, 0.3477], ["C", 0.6667, 0.1667, 0.3477], ["C", 0.8333, 0.5, 0.3477], ["C", 0.0, 0.8333, 0.3477], ["C", 0.0, 0.3333, 0.3477], ["H", 0.1667, 0.6667, 0.3254], ["H", 0.3333, 0.0, 0.3254], ["H", 0.1667, 0.1667, 0.3254], ["H", 0.3333, 0.5, 0.3254], ["H", 0.5, 0.8333, 0.3254], ["H", 0.5, 0.3333, 0.3254], ["H", 0.6667, 0.6667, 0.3254], ["H", 0.8333, 0.0, 0.3254], ["H", 0.6667, 0.1667, 0.3254], ["H", 0.8333, 0.5, 0.3254], ["H", 0.0, 0.8333, 0.3254], ["H", 0.0, 0.3333, 0.3254], ["Si", 0.9983, 0.5, 0.0004], ["Si", 0.1663, 0.8353, 0.0009], ["Si", 0.002, 0.0022, 0.0022], ["Si", 0.171, 0.3387, 0.9973], ["Si", 0.3384, 0.6717, 0.0005], ["Si", 0.329, 0.1645, 0.9996], ["Si", 0.507, 0.5058, 0.9966], ["Si", 0.6668, 0.8355, 0.0012], ["Si", 0.5023, 0.003, 0.0019], ["Si", 0.6689, 0.336, 0.0009], ["Si", 0.8395, 0.6734, 0.9986], ["Si", 0.8358, 0.1729, 0.0004], ["C", 0.1675, 0.6676, 0.0118], ["C", 0.3342, 0.0017, 0.0133], ["C", 0.1681, 0.1716, 0.0132], ["C", 0.3387, 0.5042, 0.0115], ["C", 0.5017, 0.8359, 0.0146], ["C", 0.4988, 0.3341, 0.0109], ["C", 0.6699, 0.6698, 0.0122], ["C", 0.8341, 0.0036, 0.0124], ["C", 0.6683, 0.1692, 0.0139], ["C", 0.8346, 0.5039, 0.0134], ["C", 0.0028, 0.8364, 0.0145], ["C", 0.0038, 0.3365, 0.013], ["Si", 0.1665, 0.6665, 0.0523], ["Si", 0.3332, 0.0006, 0.0527], ["Si", 0.1673, 0.1681, 0.0524], ["Si", 0.3347, 0.5006, 0.0516], ["Si", 0.5002, 0.8332, 0.0532], ["Si", 0.4993, 0.3337, 0.0517], ["Si", 0.6668, 0.6666, 0.0519], ["Si", 0.8334, 0.0007, 0.0525], ["Si", 0.6672, 0.1673, 0.0529], ["Si", 0.8336, 0.5009, 0.0524], ["Si", 0.0003, 0.8334, 0.053], ["Si", 0.0009, 0.3339, 0.0523], ["C", 0.1667, 0.5, 0.0654], ["C", 0.3333, 0.8333, 0.0654], ["C", 0.1667, 1.0, 0.0654], ["C", 0.3333, 0.3333, 0.0654], ["C", 0.5, 0.6667, 0.0654], ["C", 0.5, 0.1667, 0.0654], ["C", 0.6667, 0.5, 0.0654], ["C", 0.8333, 0.8333, 0.0654], ["C", 0.6667, 1.0, 0.0654], ["C", 0.8333, 0.3333, 0.0654], ["C", 0.0, 0.6667, 0.0654], ["C", 0.0, 0.1667, 0.0654], ["Si", 0.1667, 0.5, 0.1048], ["Si", 0.3333, 0.8333, 0.1048], ["Si", 0.1667, 1.0, 0.1048], ["Si", 0.3333, 0.3333, 0.1048], ["Si", 0.5, 0.6667, 0.1048], ["Si", 0.5, 0.1667, 0.1048], ["Si", 0.6667, 0.5, 0.1048], ["Si", 0.8333, 0.8333, 0.1048], ["Si", 0.6667, 1.0, 0.1048], ["Si", 0.8333, 0.3333, 0.1048], ["Si", 0.0, 0.6667, 0.1048], ["Si", 0.0, 0.1667, 0.1048], ["C", 0.1667, 0.6667, 0.118], ["C", 0.3333, 0.0, 0.118], ["C", 0.1667, 0.1667, 0.118], ["C", 0.3333, 0.5, 0.118], ["C", 0.5, 0.8333, 0.118], ["C", 0.5, 0.3333, 0.118], ["C", 0.6667, 0.6667, 0.118], ["C", 0.8333, 0.0, 0.118], ["C", 0.6667, 0.1667, 0.118], ["C", 0.8333, 0.5, 0.118], ["C", 0.0, 0.8333, 0.118], ["C", 0.0, 0.3333, 0.118], ["Si", 0.1667, 0.6667, 0.1572], ["Si", 0.3333, 0.0, 0.1572], ["Si", 0.1667, 0.1667, 0.1572], ["Si", 0.3333, 0.5, 0.1572], ["Si", 0.5, 0.8333, 0.1572], ["Si", 0.5, 0.3333, 0.1572], ["Si", 0.6667, 0.6667, 0.1572], ["Si", 0.8333, 0.0, 0.1572], ["Si", 0.6667, 0.1667, 0.1572], ["Si", 0.8333, 0.5, 0.1572], ["Si", 0.0, 0.8333, 0.1572], ["Si", 0.0, 0.3333, 0.1572], ["C", 1.0, 0.5, 0.1702], ["C", 0.1667, 0.8333, 0.1702], ["C", 0.0, 0.0, 0.1702], ["C", 0.1667, 0.3333, 0.1702], ["C", 0.3333, 0.6667, 0.1702], ["C", 0.3333, 0.1667, 0.1702], ["C", 0.5, 0.5, 0.1702], ["C", 0.6667, 0.8333, 0.1702], ["C", 0.5, 1.0, 0.1702], ["C", 0.6667, 0.3333, 0.1702], ["C", 0.8333, 0.6667, 0.1702], ["C", 0.8333, 0.1667, 0.1702], ["Si", 1.0, 0.5, 0.2097], ["Si", 0.1667, 0.8333, 0.2097], ["Si", 0.0, 0.0, 0.2097], ["Si", 0.1667, 0.3333, 0.2097], ["Si", 0.3333, 0.6667, 0.2097], ["Si", 0.3333, 0.1667, 0.2097], ["Si", 0.5, 0.5, 0.2097], ["Si", 0.6667, 0.8333, 0.2097], ["Si", 0.5, 1.0, 0.2097], ["Si", 0.6667, 0.3333, 0.2097], ["Si", 0.8333, 0.6667, 0.2097], ["Si", 0.8333, 0.1667, 0.2097], ["C", 0.1667, 0.6667, 0.2228], ["C", 0.3333, 0.0, 0.2228], ["C", 0.1667, 0.1667, 0.2228], ["C", 0.3333, 0.5, 0.2228], ["C", 0.5, 0.8333, 0.2228], ["C", 0.5, 0.3333, 0.2228], ["C", 0.6667, 0.6667, 0.2228], ["C", 0.8333, 0.0, 0.2228], ["C", 0.6667, 0.1667, 0.2228], ["C", 0.8333, 0.5, 0.2228], ["C", 0.0, 0.8333, 0.2228], ["C", 0.0, 0.3333, 0.2228], ["H", 0.1667, 0.6667, 0.2451], ["H", 0.3333, 0.0, 0.2451], ["H", 0.1667, 0.1667, 0.2451], ["H", 0.3333, 0.5, 0.2451], ["H", 0.5, 0.8333, 0.2451], ["H", 0.5, 0.3333, 0.2451], ["H", 0.6667, 0.6667, 0.2451], ["H", 0.8333, 0.0, 0.2451], ["H", 0.6667, 0.1667, 0.2451], ["H", 0.8333, 0.5, 0.2451], ["H", 0.0, 0.8333, 0.2451], ["H", 0.0, 0.3333, 0.2451], ["O", 0.8353, 0.8265, 0.8047], ["Ca", 0.9713, 0.3344, 0.6318], ["Ca", 0.2627, 0.3165, 0.6458], ["Si", 0.8133, 0.4861, 0.7781], ["Ca", 0.9627, 0.6503, 0.6329], ["O", 0.4991, 0.0085, 0.6066], ["O", 0.9272, 0.5874, 0.8017], ["O", 0.3794, 0.1257, 0.8153], ["Si", 0.3431, 0.2519, 0.8221], ["O", 0.3296, 0.5395, 0.6531], ["O", 0.1529, 0.3249, 0.6068], ["Ca", 0.651, 0.9795, 0.6372], ["O", 0.1533, 0.3499, 0.8991], ["O", 0.4274, 0.5554, 0.9158], ["Si", 0.4934, 0.8117, 0.7574], ["Ca", 0.9397, 0.4105, 0.8248], ["Ca", 0.8544, 0.9341, 0.7665], ["O", 0.5094, 0.3525, 0.6495], ["O", 0.8347, 0.1947, 0.9662], ["Si", 0.551, 0.5227, 0.9276], ["O", 0.0688, 0.8579, 0.7583], ["O", 0.6495, 0.8437, 0.9665], ["O", 0.5923, 0.3064, 0.6977], ["O", 0.1143, 0.9826, 0.9217], ["O", 0.3122, 0.0706, 0.6996], ["Ca", 0.6585, 0.0316, 0.7126], ["O", 0.9715, 0.4944, 0.6031], ["O", 0.3606, 0.7018, 0.966], ["O", 0.6507, 0.9618, 0.7607], ["O", 0.8067, 0.7464, 0.7353], ["O", 0.8556, 0.2338, 0.6745], ["Si", 0.4956, 0.8173, 0.8494], ["O", 0.8862, 0.8236, 0.6465], ["Ca", 0.5599, 0.5255, 0.7428], ["O", 0.0303, 0.7466, 0.7084], ["O", 0.7916, 0.3225, 0.7808], ["O", 0.7163, 0.638, 0.9178], ["O", 0.0799, 0.1675, 0.7676], ["Si", 0.1478, 0.9828, 0.9535], ["Si", 0.6255, 0.4411, 0.6766], ["Ca", 0.6426, 0.3175, 0.8876], ["O", 0.5521, 0.0765, 0.8897], ["Si", 0.2772, 0.6462, 0.6405], ["Ca", 0.2584, 0.2618, 0.9257], ["Ca", 0.2133, 0.533, 0.9293], ["O", 0.8083, 0.3262, 0.86], ["O", 0.8338, 0.3675, 0.9212], ["O", 0.1588, 0.181, 0.8223], ["O", 0.6296, 0.8855, 0.8711], ["Si", 0.8483, 0.8376, 0.6156], ["O", 0.8575, 0.6899, 0.9658], ["O", 0.5046, 0.9882, 0.9678], ["Si", 0.9754, 0.2339, 0.6954], ["Si", 0.1672, 0.272, 0.7935], ["O", 0.697, 0.8354, 0.6056], ["O", 0.1791, 0.3482, 0.964], ["O", 0.9041, 0.1072, 0.72], ["Ca", 0.3233, 0.9707, 0.6355], ["O", 0.5038, 0.4832, 0.6039], ["O", 0.1016, 0.2159, 0.68], ["O", 0.1079, 0.6334, 0.8979], ["O", 0.5882, 0.5559, 0.6912], ["Ca", 0.2955, 0.631, 0.8031], ["Si", 0.519, 0.3485, 0.6157], ["Ca", 0.158, 0.1413, 0.7229], ["Ca", 0.0377, 0.8289, 0.8099], ["O", 0.8968, 0.5578, 0.7472], ["O", 0.1539, 0.834, 0.6058], ["O", 0.4715, 0.6679, 0.8357], ["O", 0.4487, 0.7988, 0.7244], ["O", 0.6884, 0.3341, 0.9671], ["O", 0.365, 0.1976, 0.6066], ["Si", 0.1753, 0.6842, 0.8668], ["Ca", 0.631, 0.6329, 0.8092], ["O", 0.3071, 0.6592, 0.6065], ["O", 0.3493, 0.3571, 0.7947], ["O", 0.8169, 0.1502, 0.6056], ["O", 0.2944, 0.1313, 0.9654], ["O", 0.8294, 0.6879, 0.601], ["Si", 0.621, 0.9774, 0.898], ["Ca", 0.9297, 0.6295, 0.926], ["O", 0.3646, 0.8276, 0.773], ["O", 0.3804, 0.809, 0.6535], ["O", 0.1112, 0.5821, 0.6523], ["O", 0.3928, 0.2937, 0.7321], ["Ca", 0.3703, 0.004, 0.8563], ["O", 0.1616, 0.8475, 0.9664], ["Si", 0.4506, 0.1958, 0.7172], ["O", 0.98, 0.4831, 0.9656], ["Ca", 0.9244, 0.2664, 0.8896], ["O", 0.1134, 0.3901, 0.7946], ["O", 0.0105, 0.9949, 0.968], ["O", 0.7899, 0.5157, 0.6664], ["Ca", 0.9657, 0.5172, 0.6937], ["O", 0.6573, 0.3438, 0.6038], ["Ca", 0.8273, 0.8789, 0.9315], ["Si", 0.8286, 0.3342, 0.9533], ["O", 0.145, 0.8025, 0.8512], ["O", 0.5113, 0.8554, 0.9215], ["O", 0.7816, 0.0472, 0.911], ["Ca", 0.2752, 0.8802, 0.7314], ["O", 0.4222, 0.3429, 0.8494], ["O", 0.6694, 0.8912, 0.6786], ["O", 0.157, 0.5547, 0.846], ["O", 0.3568, 0.7748, 0.871], ["Ca", 0.5385, 0.0822, 0.7877], ["Ca", 0.9587, 0.2967, 0.756], ["Ca", 0.4666, 0.6918, 0.6859], ["O", 0.4927, 0.9288, 0.8273], ["Ca", 0.3359, 0.4841, 0.8701], ["O", 0.9836, 0.9841, 0.6026], ["Ca", 0.8086, 0.7973, 0.6887], ["Si", 0.5063, 0.8493, 0.9541], ["O", 0.4973, 0.6708, 0.7698], ["Si", 0.9507, 0.7303, 0.7383], ["O", 0.6632, 0.4865, 0.7788], ["O", 0.0454, 0.384, 0.714], ["O", 0.5014, 0.3597, 0.9173], ["O", 0.5245, 0.5137, 0.9631], ["O", 0.5013, 0.1068, 0.7374]]}, "structure_after_r2scan": {"lattice_angstrom": [[9.228, 5.328, 0.0], [-9.228, 5.328, 0.0], [0.0, 0.0, 48.039]], "sites_fractional": [["Si", 0.9947, 0.497, 0.5702], ["Si", 0.1628, 0.8307, 0.5722], ["Si", 0.9987, 0.9984, 0.5687], ["Si", 0.1612, 0.3297, 0.5725], ["Si", 0.3257, 0.6623, 0.5725], ["Si", 0.3341, 0.1666, 0.5703], ["Si", 0.4979, 0.4978, 0.5693], ["Si", 0.6689, 0.832, 0.5703], ["Si", 0.4988, 0.0002, 0.5733], ["Si", 0.6678, 0.3327, 0.5688], ["Si", 0.8319, 0.6661, 0.567], ["Si", 0.8283, 0.1612, 0.572], ["C", 0.164, 0.6655, 0.5579], ["C", 0.3318, 0.9986, 0.5589], ["C", 0.1671, 0.1662, 0.5583], ["C", 0.3301, 0.498, 0.5588], ["C", 0.4984, 0.831, 0.5601], ["C", 0.4989, 0.3317, 0.5565], ["C", 0.6629, 0.6646, 0.5566], ["C", 0.8316, 0.9983, 0.5568], ["C", 0.6643, 0.1643, 0.5579], ["C", 0.8306, 0.4992, 0.5562], ["C", 0.0003, 0.8327, 0.5562], ["C", 0.9964, 0.3295, 0.558], ["Si", 0.1663, 0.6666, 0.5186], ["Si", 0.3331, 0.9996, 0.5189], ["Si", 0.1669, 0.1667, 0.5184], ["Si", 0.3321, 0.4997, 0.5188], ["Si", 0.4997, 0.833, 0.5192], ["Si", 0.4995, 0.3326, 0.5176], ["Si", 0.6655, 0.6665, 0.5175], ["Si", 0.8327, 0.9999, 0.5179], ["Si", 0.6662, 0.1659, 0.5185], ["Si", 0.833, 0.4996, 0.5174], ["Si", 0.0009, 0.8333, 0.5176], ["Si", 0.9994, 0.3324, 0.5187], ["C", 0.1667, 0.5, 0.5051], ["C", 0.3333, 0.8333, 0.5051], ["C", 0.1667, 1.0, 0.5051], ["C", 0.3333, 0.3333, 0.5051], ["C", 0.5, 0.6667, 0.5051], ["C", 0.5, 0.1667, 0.5051], ["C", 0.6667, 0.5, 0.5051], ["C", 0.8333, 0.8333, 0.5051], ["C", 0.6667, 1.0, 0.5051], ["C", 0.8333, 0.3333, 0.5051], ["C", 0.0, 0.6667, 0.5051], ["C", 0.0, 0.1667, 0.5051], ["Si", 0.1667, 0.5, 0.4656], ["Si", 0.3333, 0.8333, 0.4656], ["Si", 0.1667, 1.0, 0.4656], ["Si", 0.3333, 0.3333, 0.4656], ["Si", 0.5, 0.6667, 0.4656], ["Si", 0.5, 0.1667, 0.4656], ["Si", 0.6667, 0.5, 0.4656], ["Si", 0.8333, 0.8333, 0.4656], ["Si", 0.6667, 1.0, 0.4656], ["Si", 0.8333, 0.3333, 0.4656], ["Si", 0.0, 0.6667, 0.4656], ["Si", 0.0, 0.1667, 0.4656], ["C", 0.1667, 0.6667, 0.4525], ["C", 0.3333, 0.0, 0.4525], ["C", 0.1667, 0.1667, 0.4525], ["C", 0.3333, 0.5, 0.4525], ["C", 0.5, 0.8333, 0.4525], ["C", 0.5, 0.3333, 0.4525], ["C", 0.6667, 0.6667, 0.4525], ["C", 0.8333, 0.0, 0.4525], ["C", 0.6667, 0.1667, 0.4525], ["C", 0.8333, 0.5, 0.4525], ["C", 0.0, 0.8333, 0.4525], ["C", 0.0, 0.3333, 0.4525], ["Si", 0.1667, 0.6667, 0.4132], ["Si", 0.3333, 0.0, 0.4132], ["Si", 0.1667, 0.1667, 0.4132], ["Si", 0.3333, 0.5, 0.4132], ["Si", 0.5, 0.8333, 0.4132], ["Si", 0.5, 0.3333, 0.4132], ["Si", 0.6667, 0.6667, 0.4132], ["Si", 0.8333, 0.0, 0.4132], ["Si", 0.6667, 0.1667, 0.4132], ["Si", 0.8333, 0.5, 0.4132], ["Si", 0.0, 0.8333, 0.4132], ["Si", 0.0, 0.3333, 0.4132], ["C", 1.0, 0.5, 0.4002], ["C", 0.1667, 0.8333, 0.4002], ["C", 0.0, 0.0, 0.4002], ["C", 0.1667, 0.3333, 0.4002], ["C", 0.3333, 0.6667, 0.4002], ["C", 0.3333, 0.1667, 0.4002], ["C", 0.5, 0.5, 0.4002], ["C", 0.6667, 0.8333, 0.4002], ["C", 0.5, 1.0, 0.4002], ["C", 0.6667, 0.3333, 0.4002], ["C", 0.8333, 0.6667, 0.4002], ["C", 0.8333, 0.1667, 0.4002], ["Si", 1.0, 0.5, 0.3608], ["Si", 0.1667, 0.8333, 0.3608], ["Si", 0.0, 0.0, 0.3608], ["Si", 0.1667, 0.3333, 0.3608], ["Si", 0.3333, 0.6667, 0.3608], ["Si", 0.3333, 0.1667, 0.3608], ["Si", 0.5, 0.5, 0.3608], ["Si", 0.6667, 0.8333, 0.3608], ["Si", 0.5, 1.0, 0.3608], ["Si", 0.6667, 0.3333, 0.3608], ["Si", 0.8333, 0.6667, 0.3608], ["Si", 0.8333, 0.1667, 0.3608], ["C", 0.1667, 0.6667, 0.3477], ["C", 0.3333, 0.0, 0.3477], ["C", 0.1667, 0.1667, 0.3477], ["C", 0.3333, 0.5, 0.3477], ["C", 0.5, 0.8333, 0.3477], ["C", 0.5, 0.3333, 0.3477], ["C", 0.6667, 0.6667, 0.3477], ["C", 0.8333, 0.0, 0.3477], ["C", 0.6667, 0.1667, 0.3477], ["C", 0.8333, 0.5, 0.3477], ["C", 0.0, 0.8333, 0.3477], ["C", 0.0, 0.3333, 0.3477], ["H", 0.1667, 0.6667, 0.3254], ["H", 0.3333, 0.0, 0.3254], ["H", 0.1667, 0.1667, 0.3254], ["H", 0.3333, 0.5, 0.3254], ["H", 0.5, 0.8333, 0.3254], ["H", 0.5, 0.3333, 0.3254], ["H", 0.6667, 0.6667, 0.3254], ["H", 0.8333, 0.0, 0.3254], ["H", 0.6667, 0.1667, 0.3254], ["H", 0.8333, 0.5, 0.3254], ["H", 0.0, 0.8333, 0.3254], ["H", 0.0, 0.3333, 0.3254], ["Si", 0.9974, 0.4981, 0.0002], ["Si", 0.166, 0.8334, 0.001], ["Si", 0.0021, 0.0008, 0.002], ["Si", 0.1707, 0.3375, 0.9973], ["Si", 0.3383, 0.6703, 0.0003], ["Si", 0.3288, 0.1624, 0.9998], ["Si", 0.5068, 0.5029, 0.9962], ["Si", 0.6667, 0.834, 0.0009], ["Si", 0.502, 0.0016, 0.0017], ["Si", 0.6684, 0.3342, 0.0007], ["Si", 0.8396, 0.6719, 0.9985], ["Si", 0.8353, 0.1712, 0.0003], ["C", 0.1672, 0.6658, 0.0117], ["C", 0.3343, 1.0, 0.0134], ["C", 0.1678, 0.1702, 0.0131], ["C", 0.339, 0.5031, 0.0112], ["C", 0.5016, 0.8346, 0.0144], ["C", 0.4985, 0.3324, 0.0108], ["C", 0.6692, 0.6679, 0.0118], ["C", 0.8341, 0.0022, 0.0122], ["C", 0.6678, 0.1677, 0.0139], ["C", 0.834, 0.5023, 0.0133], ["C", 0.0025, 0.8351, 0.0145], ["C", 0.0034, 0.3352, 0.0128], ["Si", 0.1663, 0.666, 0.0522], ["Si", 0.3333, 0.0002, 0.0526], ["Si", 0.1672, 0.1679, 0.0522], ["Si", 0.3348, 0.5004, 0.0514], ["Si", 0.5001, 0.833, 0.053], ["Si", 0.4993, 0.3333, 0.0516], ["Si", 0.6666, 0.6662, 0.0517], ["Si", 0.8334, 0.0005, 0.0524], ["Si", 0.667, 0.1669, 0.0528], ["Si", 0.8335, 0.5006, 0.0523], ["Si", 0.0002, 0.8332, 0.0529], ["Si", 0.0008, 0.3336, 0.0521], ["C", 0.1667, 0.5, 0.0654], ["C", 0.3333, 0.8333, 0.0654], ["C", 0.1667, 1.0, 0.0654], ["C", 0.3333, 0.3333, 0.0654], ["C", 0.5, 0.6667, 0.0654], ["C", 0.5, 0.1667, 0.0654], ["C", 0.6667, 0.5, 0.0654], ["C", 0.8333, 0.8333, 0.0654], ["C", 0.6667, 1.0, 0.0654], ["C", 0.8333, 0.3333, 0.0654], ["C", 0.0, 0.6667, 0.0654], ["C", 0.0, 0.1667, 0.0654], ["Si", 0.1667, 0.5, 0.1048], ["Si", 0.3333, 0.8333, 0.1048], ["Si", 0.1667, 1.0, 0.1048], ["Si", 0.3333, 0.3333, 0.1048], ["Si", 0.5, 0.6667, 0.1048], ["Si", 0.5, 0.1667, 0.1048], ["Si", 0.6667, 0.5, 0.1048], ["Si", 0.8333, 0.8333, 0.1048], ["Si", 0.6667, 1.0, 0.1048], ["Si", 0.8333, 0.3333, 0.1048], ["Si", 0.0, 0.6667, 0.1048], ["Si", 0.0, 0.1667, 0.1048], ["C", 0.1667, 0.6667, 0.118], ["C", 0.3333, 0.0, 0.118], ["C", 0.1667, 0.1667, 0.118], ["C", 0.3333, 0.5, 0.118], ["C", 0.5, 0.8333, 0.118], ["C", 0.5, 0.3333, 0.118], ["C", 0.6667, 0.6667, 0.118], ["C", 0.8333, 0.0, 0.118], ["C", 0.6667, 0.1667, 0.118], ["C", 0.8333, 0.5, 0.118], ["C", 0.0, 0.8333, 0.118], ["C", 0.0, 0.3333, 0.118], ["Si", 0.1667, 0.6667, 0.1572], ["Si", 0.3333, 0.0, 0.1572], ["Si", 0.1667, 0.1667, 0.1572], ["Si", 0.3333, 0.5, 0.1572], ["Si", 0.5, 0.8333, 0.1572], ["Si", 0.5, 0.3333, 0.1572], ["Si", 0.6667, 0.6667, 0.1572], ["Si", 0.8333, 0.0, 0.1572], ["Si", 0.6667, 0.1667, 0.1572], ["Si", 0.8333, 0.5, 0.1572], ["Si", 0.0, 0.8333, 0.1572], ["Si", 0.0, 0.3333, 0.1572], ["C", 1.0, 0.5, 0.1702], ["C", 0.1667, 0.8333, 0.1702], ["C", 0.0, 0.0, 0.1702], ["C", 0.1667, 0.3333, 0.1702], ["C", 0.3333, 0.6667, 0.1702], ["C", 0.3333, 0.1667, 0.1702], ["C", 0.5, 0.5, 0.1702], ["C", 0.6667, 0.8333, 0.1702], ["C", 0.5, 1.0, 0.1702], ["C", 0.6667, 0.3333, 0.1702], ["C", 0.8333, 0.6667, 0.1702], ["C", 0.8333, 0.1667, 0.1702], ["Si", 1.0, 0.5, 0.2097], ["Si", 0.1667, 0.8333, 0.2097], ["Si", 0.0, 0.0, 0.2097], ["Si", 0.1667, 0.3333, 0.2097], ["Si", 0.3333, 0.6667, 0.2097], ["Si", 0.3333, 0.1667, 0.2097], ["Si", 0.5, 0.5, 0.2097], ["Si", 0.6667, 0.8333, 0.2097], ["Si", 0.5, 1.0, 0.2097], ["Si", 0.6667, 0.3333, 0.2097], ["Si", 0.8333, 0.6667, 0.2097], ["Si", 0.8333, 0.1667, 0.2097], ["C", 0.1667, 0.6667, 0.2228], ["C", 0.3333, 0.0, 0.2228], ["C", 0.1667, 0.1667, 0.2228], ["C", 0.3333, 0.5, 0.2228], ["C", 0.5, 0.8333, 0.2228], ["C", 0.5, 0.3333, 0.2228], ["C", 0.6667, 0.6667, 0.2228], ["C", 0.8333, 0.0, 0.2228], ["C", 0.6667, 0.1667, 0.2228], ["C", 0.8333, 0.5, 0.2228], ["C", 0.0, 0.8333, 0.2228], ["C", 0.0, 0.3333, 0.2228], ["H", 0.1667, 0.6667, 0.2451], ["H", 0.3333, 0.0, 0.2451], ["H", 0.1667, 0.1667, 0.2451], ["H", 0.3333, 0.5, 0.2451], ["H", 0.5, 0.8333, 0.2451], ["H", 0.5, 0.3333, 0.2451], ["H", 0.6667, 0.6667, 0.2451], ["H", 0.8333, 0.0, 0.2451], ["H", 0.6667, 0.1667, 0.2451], ["H", 0.8333, 0.5, 0.2451], ["H", 0.0, 0.8333, 0.2451], ["H", 0.0, 0.3333, 0.2451], ["O", 0.8374, 0.7869, 0.8048], ["Ca", 0.9717, 0.3275, 0.6304], ["Ca", 0.2574, 0.2974, 0.6442], ["Si", 0.8181, 0.4532, 0.7763], ["Ca", 0.9649, 0.6451, 0.633], ["O", 0.497, 0.002, 0.607], ["O", 0.939, 0.5507, 0.7993], ["O", 0.4097, 0.1178, 0.8145], ["Si", 0.377, 0.2477, 0.8186], ["O", 0.3235, 0.5213, 0.6519], ["O", 0.1513, 0.3189, 0.6061], ["Ca", 0.6458, 0.9627, 0.6372], ["O", 0.166, 0.3423, 0.8992], ["O", 0.4393, 0.5634, 0.9154], ["Si", 0.4952, 0.7779, 0.7576], ["Ca", 0.9462, 0.3766, 0.8238], ["Ca", 0.8567, 0.904, 0.768], ["O", 0.508, 0.3419, 0.6491], ["O", 0.8331, 0.1916, 0.966], ["Si", 0.5564, 0.5218, 0.9269], ["O", 0.0776, 0.8248, 0.7579], ["O", 0.6499, 0.8422, 0.9661], ["O", 0.5913, 0.2748, 0.6949], ["O", 0.1149, 0.9761, 0.9217], ["O", 0.3168, 0.0328, 0.6954], ["Ca", 0.6685, 0.9999, 0.7133], ["O", 0.9709, 0.4905, 0.603], ["O", 0.3617, 0.7006, 0.9655], ["O", 0.6533, 0.9267, 0.7609], ["O", 0.8182, 0.7305, 0.7348], ["O", 0.8798, 0.2354, 0.6745], ["Si", 0.5002, 0.7955, 0.8498], ["O", 0.8917, 0.8193, 0.6467], ["Ca", 0.5335, 0.472, 0.7457], ["O", 0.0349, 0.7219, 0.7074], ["O", 0.7969, 0.2893, 0.7783], ["O", 0.7226, 0.6359, 0.9178], ["O", 0.0865, 0.1371, 0.7682], ["Si", 0.1478, 0.9782, 0.9536], ["Si", 0.62, 0.4175, 0.6768], ["Ca", 0.6473, 0.3089, 0.8851], ["O", 0.5524, 0.0664, 0.8869], ["Si", 0.278, 0.635, 0.6401], ["Ca", 0.2635, 0.2579, 0.9278], ["Ca", 0.2238, 0.5312, 0.9286], ["O", 0.8171, 0.3153, 0.8595], ["O", 0.8306, 0.3617, 0.9209], ["O", 0.1946, 0.1794, 0.8223], ["O", 0.6335, 0.8737, 0.8715], ["Si", 0.852, 0.8339, 0.6159], ["O", 0.8591, 0.6879, 0.9657], ["O", 0.5042, 0.9867, 0.9676], ["Si", 0.9945, 0.2263, 0.6956], ["Si", 0.1852, 0.2506, 0.792], ["O", 0.6995, 0.8303, 0.6056], ["O", 0.1798, 0.3469, 0.9639], ["O", 0.9157, 0.1004, 0.7203], ["Ca", 0.3233, 0.9591, 0.6373], ["O", 0.5051, 0.4797, 0.6039], ["O", 0.1148, 0.1963, 0.6812], ["O", 0.1069, 0.614, 0.8971], ["O", 0.576, 0.5219, 0.6935], ["Ca", 0.3019, 0.6142, 0.8042], ["Si", 0.5184, 0.3433, 0.6153], ["Ca", 0.1523, 0.0945, 0.7211], ["Ca", 0.0375, 0.7866, 0.8081], ["O", 0.8957, 0.5284, 0.7452], ["O", 0.1553, 0.831, 0.6061], ["O", 0.4792, 0.6465, 0.8368], ["O", 0.4536, 0.7634, 0.7245], ["O", 0.6869, 0.3313, 0.9669], ["O", 0.3636, 0.1939, 0.6063], ["Si", 0.177, 0.6595, 0.8661], ["Ca", 0.6306, 0.595, 0.811], ["O", 0.3074, 0.6528, 0.6063], ["O", 0.3667, 0.3297, 0.7888], ["O", 0.8135, 0.1431, 0.6054], ["O", 0.2944, 0.1271, 0.9655], ["O", 0.8317, 0.6842, 0.6012], ["Si", 0.6246, 0.9727, 0.897], ["Ca", 0.9339, 0.625, 0.9266], ["O", 0.3683, 0.8007, 0.7721], ["O", 0.3859, 0.7957, 0.6534], ["O", 0.1131, 0.5756, 0.6519], ["O", 0.3862, 0.245, 0.7302], ["Ca", 0.3727, 0.9789, 0.8537], ["O", 0.1618, 0.8438, 0.9664], ["Si", 0.4508, 0.1568, 0.7139], ["O", 0.977, 0.4796, 0.9653], ["Ca", 0.9371, 0.2715, 0.8907], ["O", 0.1341, 0.3705, 0.7936], ["O", 0.0117, 0.9928, 0.9677], ["O", 0.7865, 0.5077, 0.6673], ["Ca", 0.9646, 0.4908, 0.6927], ["O", 0.6573, 0.3401, 0.6036], ["Ca", 0.8303, 0.8774, 0.9312], ["Si", 0.8261, 0.3304, 0.9532], ["O", 0.1485, 0.7755, 0.8491], ["O", 0.5136, 0.8576, 0.9212], ["O", 0.7851, 0.047, 0.9101], ["Ca", 0.2795, 0.8427, 0.7293], ["O", 0.4688, 0.3614, 0.8427], ["O", 0.672, 0.8656, 0.6781], ["O", 0.1584, 0.5271, 0.8462], ["O", 0.3585, 0.753, 0.8706], ["Ca", 0.5476, 0.0545, 0.7855], ["Ca", 0.9795, 0.2814, 0.7551], ["Ca", 0.4664, 0.6647, 0.685], ["O", 0.4943, 0.8996, 0.8262], ["Ca", 0.3532, 0.464, 0.8706], ["O", 0.9849, 0.981, 0.6028], ["Ca", 0.7989, 0.7528, 0.6878], ["Si", 0.5073, 0.849, 0.9539], ["O", 0.4935, 0.6371, 0.7712], ["Si", 0.9555, 0.704, 0.7373], ["O", 0.6689, 0.4548, 0.7787], ["O", 0.0687, 0.378, 0.7138], ["O", 0.5021, 0.3609, 0.914], ["O", 0.5233, 0.5039, 0.9623], ["O", 0.5052, 0.0705, 0.734]]}, "definitions": "The barrier for holes is the channel's valence edge less the insulator's, and that for electrons is the insulator's conduction edge less the channel's. By our own rule, the glass's valence edge passes over one filled level for every 20 anions, which in oxides usually puts it 0.2 to 0.7 eV under the highest, and with nitrogen can put it further. Its conduction edge passes over up to as many empty levels that are spread over fewer than ten atoms.", "run_times": ["r²SCAN and HSE06 on the channel's crystal (8 atoms): 8 s on 16 vCPUs (Intel Xeon).", "melt, quench and vibrations of the glass with PET-MAD, 6 runs (113 atoms): 1,828 to 2,548 s each on 4 vCPUs (AMD EPYC).", "r²SCAN relaxation of the glass in the DFT code, 6 runs (113 atoms): 233 to 663 s each on 16 vCPUs (AMD EPYC, Intel Xeon).", "levels of the glass in the DFT code, once with HSE06 and twice with dielectric-dependent PBE0, 6 runs (113 atoms): 206 to 513 s each on 16 vCPUs (AMD EPYC, Intel Xeon).", "melt and quench of the insulator on the channel with PET-MAD, 10 runs (288 atoms): 1,222 to 1,606 s each on 16 vCPUs (AMD EPYC).", "r²SCAN relaxation of the stack in the DFT code, 10 runs (384 atoms): 162 to 609 s each on 16 vCPUs (AMD EPYC, Intel Xeon)."]}